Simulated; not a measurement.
{"formula": "RhSnTe4", "space_group": "C2/m", "property": "Bader charges", "method": {"name": "r²SCAN+rVV10, with Bader's analysis of the density", "program": "our DFT code", "known_error": "In our tests on over 100 crystals, our DFT code's and VASP's mean charges of an element differed by 0.01 e in the median, and by about 0.3 e at most, in perchlorates, where our DFT code's match a calculation with all the electrons."}, "notes": ["Sites are numbered by element in the order of the structure's list, and are given only where an element's atoms differ by 0.05 e or more.", "A Bader charge is not an oxidation state: in a salt it's usually smaller, and in an alloy it also counts how the atoms share the space.", "Our own script averages the atoms' charges, and gives any maximum of the density on a bond between two like atoms of a non-metal or metalloid to those atoms.", "Electrons between the atoms, as in an electride, count as an atom's unless the density has a maximum there.", "The values leave out spin–orbit coupling."], "structure": {"cell": {"a": 12.271, "b": 3.95, "c": 7.148, "beta": 103.07}, "sites": [["Rh", "2a", 0, 0, 0], ["Sn", "2d", 0, 0.5, 0.5], ["Te", "4i", 0.1364, 0, 0.347], ["Te", "4i", 0.3789, 0, 0.1001]], "relaxed_in": "r²SCAN+rVV10", "starting_structure": "a calculated one from the Alexandria database"}, "values": {"mean_charges_e": {"Rh": -0.15, "Sn": 0.78, "Te": -0.16}, "charges_of_unlike_sites_e": {"Te1": -0.26, "Te2": -0.05}, "mean_basin_volumes_Å3": {"Rh": 17.6, "Sn": 21.0, "Te": 32.5}}, "ground_state": {"method": "r²SCAN+rVV10", "program": "our DFT code", "energy_above_hull_meV_per_atom": 50, "magnetic_order": "none"}, "run_times": {"this_property": ["Our DFT code, r²SCAN+rVV10 single point with Bader charges (6 atoms, 588 k-points): 15 s on 16 vCPUs (AMD EPYC)."]}}